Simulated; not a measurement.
{"molecule": "Si(vinyl)F", "what": "The cross section and rate for the ionisation of fluoro(vinyl)silicon by electrons, with its polarisability, in the gas", "formula": "C2H3FSi", "ligands": {"vinyl": "vinyl"}, "about": "Each species is calculated as one molecule in vacuum, in its lowest form found. Molecules are chosen to fill series, and some have never been made.", "series": ["The ions of SiFX, in the gas", "The ions of Si(vinyl)X, in the gas", "The ions of Si(vinyl)₂₋ₙFₙ, in the gas", "The ions of Si(vinyl)Fₙ, in the gas"], "method": {"structure": "The lowest form found of the neutral, a singlet, from starts that the learned potential OrbMol-v2 proposed. It was relaxed in ωB97X-D3(BJ), in PySCF.", "cross_section": "The binary-encounter-Bethe (BEB) model of Kim and Rudd (Phys. Rev. A 50, 3954), a formula with no fitted constant, on the binding and kinetic energies of Hartree–Fock orbitals from PySCF 2.15.1. Those are in def2-TZVP. The level with the largest share (96%) of the orbital that ωB97X-D3(BJ)'s ion lacks is moved to ωB97M-V's vertical ionisation energy, as is any that lies above that, and the others keep Hartree–Fock's energies, which are often too deep. The rates depend strongly on those levels, so they're rougher than the peak. It's the total over all the ions that a collision gives, but leaves out excitation followed by autoionisation. Orbitals of like energies are listed together. Atoms beyond Ne have that basis uncontracted, and SBKJC core potentials, after Huo and Kim (Chem. Phys. Lett. 319, 576). Ionisation from those cores is left out.", "on_G₀W₀'s_levels": "The same sum, on ωB97X-D3(BJ)'s orbitals in that basis, with their binding energies from PySCF's G₀W₀ (density-fitted, by analytic continuation), and with no level moved. Each estimates a band of the photoelectron spectrum, without spin–orbit coupling, though beyond about 20 eV a real band often breaks up into satellites. Levels that DFT puts deeper than 40 eV only keep DFT's energies, and are marked so. A level's make-up is Löwdin's, in the free atoms' orbitals.", "dipole_and_polarisability": "ωB97M-V without its VV10 term, in PySCF, with all electrons in x2c-TZVPPall and diffuse functions. The polarisability is the electronic part alone, from the dipole in small static fields."}, "checks_against_measurements": ["On 13 measured peak cross sections of main-group molecules (etchants, CO2 and halides of Si, Ga, Ge and Sn), BEB on Hartree–Fock's levels is off by a mean of 1.54 Å² (20.6%), and it misses the limits that were set beforehand (20% in values, 50% in their differences, and 85% of those with the right sign). Its mean signed error is -9.8%, and its largest is 3.71 Å². Its differences between related molecules are 38% off, and 10 of the 11 that are clearly not zero have the right sign. On those 13, BEB on G₀W₀'s levels is off by 22.7%, and misses the limits too. On 7 more (alcohols, oxides of nitrogen and C2H2), which are too few to judge, the two are off by 12.5% and 20.6%, or 16.1% and 19.5% with a rough value for SiMe4.", "The rates, and the cross sections away from the peak, aren't checked.", "On 240 measured photoelectron bands up to 20 eV, of 50 small closed-shell molecules with no metal (matched in order), G₀W₀ is off by a mean of 0.24 eV (1.6%) and at most 1.0 eV, which passes the limit of 3% that was set beforehand. On 58 measured first bands of closed shells, many with heavy atoms, G₀W₀ is off by a mean of 0.15 eV (1.3%) and at most 0.5 eV, which passes the limit of 3% that was set beforehand. Radicals' aren't checked.", "On 16 measured polarisabilities (of hydrides, halides, three metallocenes and OsO4), ωB97M-V is off by a mean of 0.31 Å³ (3.6%), which passes the limit of 6% that was set beforehand, as do its trends. It had no case like this one, so this counts as unchecked."], "vertical_ionisation_energy_eV": {"ωB97M-V": 9.07, "PBE0-D3(BJ)": 8.93, "r²SCAN-D4": 8.8, "B2GP-PLYP-D3(BJ)": 9.01, "CCSD(T)": 9.18}, "Hartree–Fock_orbitals_[binding_eV,kinetic_eV,electrons]": [[9.3, 21.0, 2, "moved to the ionisation energy"], [11.0, 24.9, 2], [13.9, 30.9, 2], [15.8, 40.9, 2], [17.6, 78.7, 2], [17.9, 68.0, 2], [18.1, 37.6, 2], [20.0, 61.8, 2], [22.0, 35.7, 2], [28.7, 40.0, 2], [42.8, 102.7, 2], [306.0, 435.9, 4], [715.0, 1013.4, 2]], "BEB_cross_section_Å²": {"10 eV": 0.197, "12 eV": 0.749, "15 eV": 1.72, "20 eV": 3.38, "30 eV": 6.04, "50 eV": 8.21, "70 eV": 8.68, "100 eV": 8.45, "200 eV": 6.75, "500 eV": 4.0, "1000 eV": 2.44}, "its_peak": {"eV": 74, "Å²": 8.68}, "BEB_rate_coefficient_for_Maxwellian_electrons_m³_per_s": {"kT = 2 eV": {"value": 3.5e-16, "with_the_methods'_highest_and_lowest_ionisation_energies": [3.3e-16, 4e-16]}, "kT = 3 eV": {"value": 2.4e-15, "with_the_methods'_highest_and_lowest_ionisation_energies": [2.3e-15, 2.6e-15]}, "kT = 5 eV": {"value": 1.3e-14, "with_the_methods'_highest_and_lowest_ionisation_energies": [1.3e-14, 1.4e-14]}, "kT = 10 eV": {"value": 6.3e-14, "with_the_methods'_highest_and_lowest_ionisation_energies": [6.2e-14, 6.5e-14]}}, "on_G₀W₀'s_levels": {"G₀W₀_levels_[binding_eV,kinetic_eV,electrons,make-up]": [[9.3, 25.1, 2, "38% Si 3p, 31% Si 3s"], [11.1, 27.4, 2, "93% C 2p"], [13.1, 34.6, 2, "40% C 2p, 23% H 1s"], [14.5, 51.9, 2, "42% C 2p, 32% F 2p"], [15.5, 77.8, 2, "92% F 2p"], [15.7, 64.9, 2, "65% F 2p, 23% C 2p"], [16.6, 39.0, 2, "52% C 2p, 21% F 2p"], [18.0, 50.3, 2, "46% F 2p, 24% C 2p"], [19.7, 35.3, 2, "31% C 2s, 27% C 2p"], [24.8, 40.5, 2, "65% C 2s"], [36.7, 103.0, 2, "87% F 2s"], [279.9, 435.4, 4, "99% C 1s", "DFT's"], [673.4, 1012.9, 2, "100% F 1s", "DFT's"]], "BEB_cross_section_Å²": {"10 eV": 0.137, "12 eV": 0.615, "15 eV": 1.58, "20 eV": 3.51, "30 eV": 6.46, "50 eV": 8.82, "70 eV": 9.33, "100 eV": 9.11, "200 eV": 7.29, "500 eV": 4.33, "1000 eV": 2.64}, "its_peak": {"eV": 74, "Å²": 9.35}, "BEB_rate_coefficient_for_Maxwellian_electrons_m³_per_s": {"kT = 2 eV": 3e-16, "kT = 3 eV": 2.2e-15, "kT = 5 eV": 1.3e-14, "kT = 10 eV": 6.6e-14}, "agreement": "Its first level, at 9.25 eV, is 2% above ωB97M-V's vertical ionisation energy. Its peak is 8% above that on Hartree–Fock's levels, and its rate at kT = 3 eV is 7% below theirs."}, "in_ωB97M-V": {"dipole_moment_D": 2.12, "mean_polarisability_Å³": 8.38}, "atoms_in_ωB97X-D3(BJ)_Å": "Si 0.000 0.000 0.000; C -1.050 1.493 -2.006; C -1.221 0.326 -1.377; H -0.253 2.175 -1.710; H -1.674 1.828 -2.832; H -2.023 -0.341 -1.689; F -0.496 -1.466 0.492", "run_times": ["ωB97X-D3(BJ) relaxations of a neutral species, with its vibrations, and its single points in four functionals and with spin–orbit coupling, and its ions at that structure, its Hartree–Fock orbitals and its dipole in small fields, in PySCF (7 atoms): 266 s on 4 vCPUs (AMD EPYC).", "ωB97X-D3(BJ) single points of a neutral and its cation, with the neutral's Hartree–Fock orbitals and G0W0 levels, in PySCF (7 atoms): 37 s on 4 vCPUs (AMD EPYC)."]}